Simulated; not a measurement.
{"property": "binding energies and charge levels of a defect pair", "host": "zinc-blende GaAs", "formula": "GaAs", "space_group": "F-43m", "defect": "O on a site of As next to O on a site of As", "symbol": "O_As–O_As", "method": "The defects' values and the gaps are calculated by DFT, and not measured. The main ones are the hybrid HSE06's, with r²SCAN's beside them where those were obtained. The program is the DFT code, a plane-wave PAW code, at 420 eV, with one mean-value k-point in each supercell. In every functional the cell is held at r²SCAN's lattice, and the host's sites and the distances between them are r²SCAN's. At each charge r²SCAN relaxed many starts in the small cell (sites, bonds made or broken, spins and random moves), and the best of those in the main cell. HSE06 then relaxed the best few at the charges that might be stable, with further starts where a carrier might settle on one atom. In the main cell the lowest states' energies add r²SCAN's change from that k-point to a 2×2×2 mesh. Charged cells have Kumagai and Oba's correction (Phys. Rev. B 89, 195205), by our own code, with the static permittivity. Band edges are the perfect crystal's in the same functional, a hybrid's from a coarse mesh plus r²SCAN's change to a fine one, and they aren't shifted to the measured gap. As a check of the size, r²SCAN's lowest structures were relaxed again in the large cell. There is no spin–orbit coupling, dispersion term or vibrational energy. Each run's spin is collinear and fixed. Open shells with no net spin were tried only on dangling bonds in a covalent crystal, or where some moments had turned over by themselves. Holes on separate anions were mostly tried only with parallel spins, so their net spin is undecided.", "known_error": "Against 60 measured levels of pairs, most of them in Si and none a deep one in an oxide, this method's HSE06 missed by 0.09 eV on average and by at most 0.42, so close levels or spins may be in the wrong order, and 14 of the 60 came out metastable or at or beyond a band's edge. Against 18 measured binding energies HSE06 missed by 0.21 eV on average and by at most 0.74, nearly always binding too strongly. Other functionals' values weren't checked against measurements. Levels in wide-gap oxides and nitrides are probably less sure, since they move with the share of exact exchange. The large cell moved about 95% of r²SCAN's levels and bindings by 0.09 eV or less, though it tends to move a layered host's further. Searching 61 defects again, with three times the random moves, found a lower state in HSE06 for 5 of them, by 0.2 to 0.5 eV, and at 7 of 183 stable charges.", "definitions": "The two parts are nearest neighbours of their kinds of site, and an interstitial lies beside its partner or on an atom beside it. A binding energy is the separate parts' energy less the pair's, so it's positive where they attract. At a fixed charge the parts share it in the cheapest way that their counted states allow, which may leave a hole (h⁺) or an electron (e⁻) to the crystal. At a given Fermi level each has its own stable charge, and electrons come and go at that level. A neutral defect is the lowest of its neutral state and its charged ones with their carriers given to the crystal, at the band's edge or self-trapped. Each charge has the lowest sites, shape and spin that were found for it, so a level may join states on unlike sites. Levels are thermodynamic. Stable charges, structures and unlabelled values are HSE06's. A level at or just beyond an edge is of a localised state, and may lie inside the real gap, above all where HSE06's is too narrow. Another functional's values are for the same charges, from its own valence band, and may lie outside its own gap. They're left out where no such state was obtained in it, or its lowest isn't counted. A state isn't counted if a carrier has over 30% of its weight spread on the far half of the atoms, so shallow, hydrogen-like levels are missing, and such a donor or acceptor shows as charged across the gap. Nor is one in which the host breaks down at an extreme charge, by joining its anions with more holes than the parts bring or by further atoms leaving their sites, though most that have a milder charge's shape do count, as do most pairs with v_O at +2. Such states weren't searched in full. A state's energy is its cell's less the perfect cell's, with its electrons exchanged at the valence band's top and no reservoir for its atoms. Its nearest atoms are in Å from its middle. An atom's moment is the spin in its share of the cell, which can be a neighbour's dangling bond's. A small v is a vacancy.", "notes_with_values_in_HSE06_unless_they_name_another_method": ["Some of these results are doubtful; see the notes after them."], "band_gap_eV": {"HSE06": 1.35, "r2SCAN": 0.96}, "binding_energies": {"at_fixed_charge": [{"reaction": "O_As(+1) + O_As(+1) → O_As–O_As(+2)", "binding_eV": {"HSE06": 0.07, "r2SCAN": 0.06, "r2SCAN_in_the_large_cell": 0.05}}, {"reaction": "O_As(-1) + O_As(+1) → O_As–O_As(0)", "binding_eV": {"HSE06": 1.49, "r2SCAN": 1.44, "r2SCAN_in_the_large_cell": 1.44}}], "by_fermi_level_in_HSE06": [{"fermi_level": "the valence band's top", "reaction": "O_As(+1) + O_As(+1) → O_As–O_As(+2)", "binding_eV": {"HSE06": 0.07}}, {"fermi_level": "mid-gap", "reaction": "O_As(+1) + O_As(+1) + 2 e⁻ → O_As–O_As(0)", "binding_eV": {"HSE06": 0.89}}, {"fermi_level": "the conduction band's bottom", "reaction": "O_As(-1) + O_As(-1) → O_As–O_As(0) + 2 e⁻", "binding_eV": {"HSE06": 0.74}}], "between_neutral_defects_in_HSE06": {"binding_eV": {"HSE06": 1.63}, "with_their_carriers_in_the_crystal": []}, "further_apart_in_r2SCAN": {"charge": 2, "about": "Some pairings beyond nearest neighbours, on the nearest pair's kinds of site, each relaxed once at its spin, with no search. A negative energy means that it's bound more strongly.", "pairings": [{"sites_apart_Å": 5.67, "energy_above_the_nearest_pair_eV": {"r2SCAN": 0.58}}]}}, "stable_charges_in_HSE06": [2, 0], "charge_transition_levels": [{"transition": "(+2/0)", "above_valence_band_eV": {"HSE06": 0.26, "r2SCAN": 0.04, "r2SCAN_in_the_large_cell": 0.03}, "below_conduction_band_in_HSE06_eV": 1.08}], "levels_of_metastable_charges_between": [{"transition": "(+2/+1)", "above_valence_band_eV": {"HSE06": 0.55, "r2SCAN": 0.28}, "below_conduction_band_in_HSE06_eV": 0.8}], "parts_alone": {"O_As": {"stable_charges_in_HSE06": [1, -1], "charge_transition_levels": [{"transition": "(+1/-1)", "above_valence_band_eV": {"HSE06": 0.97, "r2SCAN": 0.73, "r2SCAN_in_the_large_cell": 0.72}, "below_conduction_band_in_HSE06_eV": 0.38}], "levels_of_metastable_charges_between": [{"transition": "(+1/0)", "above_valence_band_eV": {"HSE06": 1.04, "r2SCAN": 0.76, "r2SCAN_in_the_large_cell": 0.76}, "below_conduction_band_in_HSE06_eV": 0.31}, {"transition": "(0/-1)", "above_valence_band_eV": {"HSE06": 0.9, "r2SCAN": 0.7, "r2SCAN_in_the_large_cell": 0.69}, "below_conduction_band_in_HSE06_eV": 0.44}]}}, "states": [{"method": "HSE06, with r²SCAN's change to the finer mesh in its energy", "charge": 2, "stable_for_fermi_levels_eV": [0.0, 0.26], "net_spin_μB": 0, "structure": "One O lies 0.59 Å from a 4-fold site of As, with 3 Ga at 1.97 to 2.02 Å. One O lies 0.59 Å from a 4-fold site of As, with 3 Ga at 1.97 to 2.02 Å. Those two atoms are 3.06 Å apart.", "energy_eV": {"HSE06": 8583.215}, "of_which_Kumagai_Oba_correction_eV": 0.137, "nearest_atoms": ["O 1.08 -1.08 0.00", "O -1.08 1.08 0.00", "Ga 0.00 0.00 1.24", "Ga 0.13 -2.57 -0.97", "Ga -0.13 2.57 -0.97", "Ga 2.57 -0.13 -0.97", "Ga -2.57 0.13 -0.97"], "next_state_found": {"method": "HSE06, with r²SCAN's change to the finer mesh in its energy", "higher_by_eV": {"HSE06": 0.11}, "net_spin_μB": 0, "structure": "One O lies 0.55 Å from a 4-fold site of As, with 3 Ga at 1.89 to 2.06 Å. One O lies 0.53 Å from a 4-fold site of As, with 3 Ga at 1.99 to 2.00 Å. Those two atoms are 4.66 Å apart."}}, {"method": "HSE06, with r²SCAN's change to the finer mesh in its energy", "charge": 1, "stable_for_fermi_levels_eV": null, "net_spin_μB": 1, "structure": "One Ga lies between the sites, with 1 O at 1.94 Å, 2 As at 2.53 Å and 1 Ga at 2.89 Å. One O lies 0.58 Å from a 4-fold site of As, with 3 Ga at 1.99 Å. One O lies 0.55 Å from a 4-fold site of As, with 3 Ga at 1.94 to 1.99 Å. A 4-fold site of Ga is empty, 1.19 Å from the Ga, 3.04 Å from the O and 2.50 Å from the O. Its largest moments, in μB, are 0.23 on Ga and 0.20 on Ga.", "energy_eV": {"HSE06": 8583.765}, "of_which_Kumagai_Oba_correction_eV": -0.009}, {"method": "HSE06, with r²SCAN's change to the finer mesh in its energy", "charge": 0, "stable_for_fermi_levels_eV": [0.26, 1.35], "net_spin_μB": 0, "structure": "One O lies 0.75 Å from a 4-fold site of As, with 3 Ga at 1.94 to 1.97 Å. One O lies 0.60 Å from a 4-fold site of As, with 3 Ga at 1.99 Å. One Ga lies between the sites, with 1 O at 1.97 Å, 1 Ga at 2.51 Å and 2 As at 2.61 Å. A 4-fold site of Ga is empty, 2.55 Å from the O, 3.06 Å from the O and 1.41 Å from the Ga.", "energy_eV": {"HSE06": 8583.743}, "of_which_Kumagai_Oba_correction_eV": 0, "nearest_atoms": ["O -1.02 1.06 -1.02", "O 1.85 0.80 1.85", "Ga -0.91 -0.91 -0.91", "Ga -2.46 1.89 -0.02", "Ga -0.02 1.89 -2.46", "Ga 2.82 1.76 0.41", "Ga 2.81 -0.65 2.81", "Ga 0.40 1.76 2.82", "As -1.34 -2.23 1.29", "As 1.29 -2.23 -1.34", "Ga -2.67 -1.23 -2.67", "As -1.16 3.24 1.54", "As 1.54 3.24 -1.16"], "next_state_found": {"method": "HSE06", "higher_by_eV": {"HSE06": 0.45}, "net_spin_μB": 0, "structure": "One O lies 0.59 Å from a 4-fold site of As, with 3 Ga at 1.99 to 2.01 Å. One O lies 0.61 Å from a 4-fold site of As, with 3 Ga at 1.99 to 2.01 Å. Those two atoms are 5.08 Å apart."}}, {"method": "HSE06, with r²SCAN's change to the finer mesh in its energy", "charge": -1, "stable_for_fermi_levels_eV": null, "net_spin_μB": 1, "structure": "One O lies 0.76 Å from a 4-fold site of As, with 3 Ga at 1.94 to 1.97 Å. One O lies 0.56 Å from a 4-fold site of As, with 3 Ga at 1.96 to 1.98 Å. One Ga lies between the sites, with 1 O at 1.97 Å, 1 Ga at 2.51 Å and 2 As at 2.61 Å. A 4-fold site of Ga is empty, 2.56 Å from the O, 3.02 Å from the O and 1.39 Å from the Ga. Its largest moments, in μB, are 0.10 on Ga.", "energy_eV": {"HSE06": 8585.39}, "of_which_Kumagai_Oba_correction_eV": 0.162}, {"method": "HSE06, with r²SCAN's change to the finer mesh in its energy", "charge": -2, "stable_for_fermi_levels_eV": null, "net_spin_μB": 0, "structure": "One Ga lies between the sites, with 1 O at 1.98 Å, 3 Ga at 2.58 to 3.13 Å and 2 As at 2.76 to 3.13 Å. One Ga lies between the sites, with 1 O at 2.00 Å, 2 As at 2.58 to 2.65 Å and 2 Ga at 2.60 to 3.32 Å. One O lies 0.92 Å from a 4-fold site of As, with 3 Ga at 1.90 to 1.98 Å. One O lies 0.65 Å from a 4-fold site of As, with 3 Ga at 1.93 to 2.00 Å. A 4-fold site of Ga is empty, 1.24 Å from the Ga, 2.58 Å from the Ga and 2.80 Å from the O. A 4-fold site of Ga is empty, 3.97 Å from the Ga, 1.44 Å from the Ga and 4.90 Å from the O. The two empty sites are 4.01 Å apart.", "energy_eV": {"HSE06": 8586.853}, "of_which_Kumagai_Oba_correction_eV": 0.514}], "search": {"charges_tried": [-2, -1, 0, 1, 2, 3, 4], "r2SCAN_relaxations_in_the_small_cell": 377, "r2SCAN_relaxations_in_the_main_cell": 43, "HSE06_relaxations": 21}, "host_crystal": {"lattice": "relaxed in r²SCAN", "primitive_cell_Å": ["2.8335 -2.8335 0.0000", "-2.8335 0.0000 -2.8333", "2.8335 2.8335 0.0000"], "atoms_Å": ["Ga 0.0000 0.0000 0.0000", "As 1.4167 -1.4167 -1.4167"], "static_permittivity_in_r2SCAN_xx_yy_zz": [13.6, 13.6, 13.6], "supercells": {"small": {"atoms": 64, "nearest_image_Å": 11.3}, "main": {"atoms": 216, "nearest_image_Å": 17.0, "matrix": [[3, 6, 3], [3, 0, 3], [3, 0, -3]], "k_point": [0.23, -0.23, -0.25]}, "large": {"atoms": 440, "nearest_image_Å": 23.7}}}, "notes_on_the_results": {"notes_with_values_in_HSE06_unless_they_name_another_method": ["O_As–O_As(0) has more of the host's atoms off their sites than at +2, so its further carriers may be held by the rearranged host as much as by the defect.", "O_As(-1) has more of the host's atoms off their sites than at +1, so its further carriers may be held by the rearranged host as much as by the defect."]}, "run_times": ["search of many r²SCAN relaxations, four at a time, in the small cell, 9 runs (64 atoms): 1,237 to 4,226 s each on 16 vCPUs (AMD EPYC, Intel Xeon).", "r²SCAN relaxation, in the main cell: 72 s on 32 vCPUs (AMD EPYC).", "r²SCAN relaxation, in the main cell, 44 runs: 6 to 22 s each on one H100.", "HSE06 band edges, in the primitive cell (2 atoms): 15 s on 32 vCPUs (AMD EPYC).", "r²SCAN band edges, in the primitive cell, 2 runs (2 atoms): 6 to 25 s each on 32 vCPUs (AMD EPYC).", "HSE06 relaxation, in the main cell, 22 runs: 16 to 70 s each on one H100.", "r²SCAN single point, in the main cell on 2×2×2 k-points: 273 s on 32 vCPUs (AMD EPYC).", "r²SCAN single point, in the main cell on 2×2×2 k-points, 30 runs: 10 to 20 s each on one H100.", "r²SCAN single point, in the main cell, 12 runs: 5 to 8 s each on one H100.", "r²SCAN relaxation, in the large cell, 3 runs: 14 to 18 s each on one H100."]}